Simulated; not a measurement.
{"formula": "CsDyZnTe3", "space_group": "Cmcm", "property": "relaxed structure and ground state", "method": {"name": "BEEF-vdW", "program": "VASP 6.6.1", "in_general": "The crystal is relaxed with density functional theory in VASP, a plane-wave PAW code, using BEEF-vdW, a nonlocal van der Waals functional that was trained on molecules, solids and surfaces, with spin. DFT starts from a learned potential's guess (PET-MAD or PET-OMat) where that lies near the starting structure, and from the starting structure too where the guess goes far. A few collinear magnetic orders are tried wherever a moment survives, and the relaxation keeps the starting symmetry unless such an order lowers it. All this is at 0 K, for perfectly ordered crystals, without zero-point energy, spin–orbit coupling or a Hubbard U. VASP gives the energies, forces and stresses, and our own optimiser moves the atoms and the cell, with the stress corrected for the finite cutoff.", "caveats": ["Holding 4f in the core can leave false steps in formation energy against La and Lu, which keep it in the valence. We haven't measured them in BEEF-vdW. A frozen 4f shell overstates the lanthanides' contraction. In our r²SCAN tests against measured cells, insulators' volumes were typically 2% too large with Pr or Nd and 1 to 2% too small with Dy to Tm, against 0.5% too large with Y, La or Lu.", "Spin–orbit coupling, which is left out, may narrow this gap. In our tests on 257 tellurides, pooled over methods from PBE and r²SCAN to hybrids and G₀W₀, it took 0.2 eV off the gap in the median, and up to 0.6.", "Our PAW files hold the 4f electrons of Dy in the core, as those of a trivalent ion, so its 4f moments and levels are left out unless a method treats that shell by name."]}, "notes": ["Dy is calculated as trivalent, with its 4f electrons held in the core, so their moment and levels are left out.", "Holding 4f in the core can leave false steps in formation energy against La and Lu, which keep it in the valence. We haven't measured them in BEEF-vdW. A frozen 4f shell overstates the lanthanides' contraction. In our r²SCAN tests against measured cells, insulators' volumes were typically 2% too large with Pr or Nd and 1 to 2% too small with Dy to Tm, against 0.5% too large with Y, La or Lu."], "structure": {"cell": {"a": 4.47, "b": 17.388, "c": 11.803}, "sites": [["Cs", "4c", 0, 0.2537, 0.25], ["Dy", "4a", 0, 0, 0], ["Zn", "4c", 0, 0.5377, 0.25], ["Te", "4c", 0, 0.9411, 0.25], ["Te", "8f", 0, 0.3813, 0.5571]], "relaxed_in": "BEEF-vdW", "starting_structure": "a measured one from the Crystallography Open Database", "before_relaxation": {"space_group": "Cmcm", "cell": {"a": 4.384, "b": 16.709, "c": 11.619}, "sites": [["Cs", "4c", 0, 0.2558, 0.25], ["Dy", "4a", 0, 0, 0], ["Zn", "4c", 0, 0.5395, 0.25], ["Te", "4c", 0, 0.9411, 0.25], ["Te", "8f", 0, 0.3773, 0.5566]]}}, "values": {"volume_Å3_per_atom": 38.23, "density_g_per_cm3": 5.38, "formation_energy_eV_per_atom": -1.119, "band_gap_eV": 1.46, "least_direct_gap_eV": 1.46, "magnetic_order_without_4f_moments": "none"}, "measured": ["Measured at 153 K: a = 4.384 Å, b = 16.709 Å and c = 11.619 Å (Yao et al., Inorganic Chemistry, 2004; COD 4312033). The relaxed volume is 7.8% larger. In the measured cell, the relaxed fractional coordinates put every atom within 0.07 Å of its measured place."], "notes_on_the_results": {"notes": ["Relaxed CsDyZnTe₃: space group Cmcm, 12 atoms in the primitive cell, 38.23 Å³ per atom, 5.38 g/cm³", "Neighbours: Cs has 8 Te (2 at 3.95, 4 at 3.96 and 2 at 4.25 Å). Dy has 6 Te at 3.12 Å [DyTe₆ octahedron]. Zn has 4 Te (2 at 2.68 and 2 at 2.80 Å) [ZnTe₄ tetrahedron, angles 106 to 117°]. Te1 has 2 Zn at 2.80 Å (106° apart), 2 Dy at 3.12 Å and 2 Cs at 3.95 Å. Te2 has 1 Zn at 2.68 Å, 2 Dy at 3.12 Å and 3 Cs (2 at 3.96 and 1 at 4.25 Å). The shortest Dy–Zn distance is 3.76 Å.", "Formation energy: −1.119 eV per atom, from bcc Cs (space group Im-3m), hcp Dy (space group P6_3/mmc), hcp Zn (space group P6_3/mmc) and trigonal Te (space group P3_121).", "Magnetism: no moments survive from a start with parallel spins. Dy's 4f moment is left out, since its 4f electrons are held in the core.", "Band gap (BEEF-vdW): 1.46 eV, direct, at Γ. Spin–orbit coupling, which is left out, may narrow this gap. In our tests on 257 tellurides, pooled over methods from PBE and r²SCAN to hybrids and G₀W₀, it took 0.2 eV off the gap in the median, and up to 0.6."]}, "run_times": {"this_calculation": ["VASP, BEEF-vdW single point (12 atoms, 12 k-points, spin-polarised, light settings): 91 s on 16 vCPUs (AMD EPYC).", "The learned potential PET-OMat, finite-difference Hessian to precondition DFT's relaxation, 2 runs (12 atoms): 8 to 9 s each on 4 vCPUs (AMD EPYC).", "VASP, BEEF-vdW relaxation, 2 runs (12 atoms): 2.8 min (12 k-points, 4 steps) and 10 min (81 k-points, 3 steps) on 16 vCPUs.", "VASP, BEEF-vdW single point with band energies (12 atoms, 24 k-points, bands at 52 k-points): 3.0 min on 16 vCPUs (AMD EPYC).", "Together these used 4.8 vCPU-hours."]}}